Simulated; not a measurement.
{"formula": "Ag3In", "space_group": "I4/mmm", "property": "plasma frequency and Fermi velocity", "method": {"name": "r²SCAN", "program": "The DFT code and BoltzTraP2 26.3.1", "known_error": "In our tests on 28 metals, its plasma frequencies missed the measured ones by 13% in the median and were mostly too high, most of all in the magnets Fe and FeSn, at 1.7 and 2.6 times the measured."}, "notes": ["BoltzTraP2 interpolated the bands from 278 irreducible k-points. The sums over the Fermi surface are at 300 K, without spin–orbit coupling. The plasma frequency is Drude's, unscreened. All electrons are taken to have one mean free path λ, which isn't calculated. Correlations that make electrons heavier are left out."], "caution": "The crystal's structure or ground state is in some doubt; see the notes after the results.", "values": {"plasma_frequency_eV": 8.72, "rms_fermi_velocity_1e5_m_per_s": 13.9, "resistivity_times_mean_free_path_1e-16_ohm_m2": 9.22, "lowest_plasma_frequency_eV": 8.65, "highest_plasma_frequency_eV": 8.85, "resistivity_times_mean_free_path_along_best_axis_1e-16_ohm_m2": 8.89, "resistivity_times_mean_free_path_along_worst_axis_1e-16_ohm_m2": 9.39}, "structure": {"cell": {"a": 4.201, "c": 8.317}, "sites": [["Ag", "2a", 0, 0, 0], ["Ag", "4d", 0, 0.5, 0.25], ["In", "2b", 0, 0, 0.5]], "relaxed_in": "r²SCAN", "starting_structure": "a calculated one from the Alexandria database"}, "ground_state": {"method": "r²SCAN", "program": "dft", "energy_above_hull_meV_per_atom": 6, "magnetic_order": "none"}, "notes_on_the_results": {"notes": ["The plasma frequency is 8.65 eV in the ab plane and 8.85 along c, with a root mean square of 8.72. On their own k-mesh, these sums have 0.28 states per eV and atom at the Fermi level.", "The resistivity times λ is 9.39 × 10⁻¹⁶ Ω m² in the ab plane and 8.89 along c, with a harmonic mean of 9.22.", "The remaining notes are on the crystal's structure and ground state.", "The crystal lies 6 meV per atom above another structure of this formula, one built by analogy with a form of Au₃In, in space group Pmmn."]}, "run_times": {"this_property": ["r²SCAN single point with band energies, 3 runs (4 atoms, 600 k-points): from 8 s (bands at 100 k-points) to 16 s (bands at 320 k-points) on 4 vCPUs (AMD EPYC), summing to 36 s.", "BoltzTraP2, band interpolation and Boltzmann transport, 2 runs (4 atoms, 3 bands): 7 s (100 irreducible k-points) and 8 s (278 irreducible k-points) on 4 vCPUs (Intel Xeon).", "Together these used 3.4 vCPU-minutes."]}}